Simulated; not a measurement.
{"formula": "SrPdTeO6", "space_group": "P312", "property": "surface energy and band edges", "of": {"face": "(0 0 0 1)", "termination": "half a plane of Sr, with 3 O at 1.62 Å beneath it as cut"}, "method": {"name": "r²SCAN on a slab, with HSE06 for the band edges that are marked so", "program": "dft", "known_error": "In our tests on ten faces, ionisation energies were on average 0.4 eV off in HSE06 and 0.8 in r²SCAN, and up to 1.1 and 1.7 too low (MgO), and seven faces' affinities 0.3 and 0.4 eV off on average, and up to 0.9 and 1.2; the surface energy is untested."}, "notes": ["The band edges are the crystal's own, and leave out the face's states in the gap.", "The cut leaves half of one plane on each side, and a face that ends in a whole plane can have very different values.", "The cut breaks 12.8 Sr–O (2.52 Å) bonds per nm², for the two new faces together.", "The slab is bare and stoichiometric. A learned potential (PET-OMat) chose its cut and starting positions, from which r²SCAN relaxed it, with its middle held. A reconstruction may have been missed.", "The values leave out spin–orbit coupling.", "The remaining notes are on the crystal's structure and ground state.", "In our tests on compounds of Rh, Ir, Pd, Pt or Au with oxygen or a halogen, the gap in r²SCAN was typically 30 to 50% narrower than HSE06's, which may itself be too wide."], "structure": {"cell": {"a": 5.193, "c": 5.425}, "sites": [["Sr", "1a", 0, 0, 0], ["Pd", "1d", "1/3", "2/3", 0.5], ["Te", "1f", "2/3", "1/3", 0.5], ["O", "6l", 0.3756, 0.0094, 0.7004]], "relaxed_in": "r²SCAN", "starting_structure": "a calculated one, made by putting other elements into a structure from the Materials Project or the Crystallography Open Database and relaxing it with the learned potential PET-OMat", "slab": {"atoms": 72, "thickness_A": 21.7, "surface_cell": {"a": 5.19, "b": 8.99, "gamma": 90.0}}}, "values": {"surface_energy_J_per_m2": 0.99, "ionisation_energy_eV": 4.14, "electron_affinity_eV": 2.04, "ionisation_energy_hse06_eV": 5.09, "electron_affinity_hse06_eV": 1.66, "gap_at_face_eV": 1.97, "filled_surface_states_above_valence_top_eV": 0.14, "tensile_surface_stress_averaged_over_directions_N_per_m": -0.9, "outer_atoms_move_out_from_slab_middle_A": {"Sr": -0.46}}, "ground_state": {"method": "r²SCAN", "program": "dft", "energy_above_hull_meV_per_atom": 0, "magnetic_order": "none"}, "run_times": {"this_property": ["The learned potential PET-OMat, first guess at the structure, which DFT may not use (9 atoms): 6 s on 4 vCPUs (AMD EPYC).", "The learned potential PET-OMat, screening and relaxations of candidate slabs, 5 runs (at most 128 atoms): from 97 s (1 face) to 8.5 min (13 faces) on 16 vCPUs (AMD EPYC), summing to 18 min.", "r²SCAN single point, 19 runs: from 14 s (54 atoms, 6 k-points, cell with vacuum) to 6.1 min (90 atoms, 48 k-points, cell with vacuum) on 16 vCPUs, summing to 23 min.", "r²SCAN single point, 6 runs: from 10 s (9 atoms, 84 k-points) to 66 s (36 atoms, 6 k-points, cell with vacuum) on 4 vCPUs, summing to 3.1 min.", "r²SCAN single point, 5 runs: from 15 s (9 atoms, 288 k-points) to 2.8 min (9 atoms, 1,672 k-points) on 4 vCPUs, summing to 6.7 min.", "r²SCAN relaxation in a fixed cell, 2 runs (54 atoms, cell with vacuum): 25 s (8 k-points, 6 steps) and 62 s (6 k-points, 9 steps) on 16 vCPUs (AMD EPYC).", "r²SCAN relaxation in a fixed cell, 8 runs (cell with vacuum): from 24 s (36 atoms, 6 k-points, 8 steps) to 85 s (81 atoms, 9 k-points, 9 steps) on 16 vCPUs, summing to 6.9 min.", "r²SCAN single point with band energies, 5 runs (cell with vacuum): from 58 s (54 atoms, 24 k-points, bands at 22 k-points) to 1.8 min (81 atoms, 16 k-points, bands at 16 k-points) on 16 vCPUs (AMD EPYC), summing to 7.4 min.", "r²SCAN single point with band energies, 2 runs (9 atoms, bands at 1 k-point): 5 s (81 k-points) and 5 s (4×4×4 k-mesh) on 4 vCPUs (AMD EPYC).", "HSE06 single point with band energies (9 atoms, 81 k-points, bands at 3 k-points): 24 s on 16 vCPUs (Intel Xeon).", "HSE06 single point, 5 runs (6 k-points, cell with vacuum): from 64 s (36 atoms) to 2.4 min (54 atoms) on 16 vCPUs, summing to 8.3 min.", "Together these used 18 vCPU-hours.", "These runs were for 8 cuts of its faces together."]}}